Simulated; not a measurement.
{"formula": "Sc6PtZn5", "space_group": "Cmmm", "property": "plasma frequency and Fermi velocity", "method": {"name": "r²SCAN", "program": "The DFT code and BoltzTraP2 26.3.1", "known_error": "In our tests on 28 metals, its plasma frequencies missed the measured ones by 13% in the median and were mostly too high, most of all in the magnets Fe and FeSn, at 1.7 and 2.6 times the measured."}, "notes": ["BoltzTraP2 interpolated the bands from 2800 irreducible k-points. The sums over the Fermi surface are at 300 K, without spin–orbit coupling. The plasma frequency is Drude's, unscreened. All electrons are taken to have one mean free path λ, which isn't calculated. Correlations that make electrons heavier are left out."], "structure": {"cell": {"a": 4.691, "b": 14.051, "c": 6.648}, "sites": [["Sc", "4k", 0, 0, 0.2455], ["Sc", "8n", 0, 0.3358, 0.2485], ["Pt", "2b", 0.5, 0, 0], ["Zn", "2c", 0.5, 0, 0.5], ["Zn", "4i", 0, 0.1717, 0], ["Zn", "4j", 0, 0.168, 0.5]], "relaxed_in": "r²SCAN", "starting_structure": "a calculated one from the Alexandria database"}, "values": {"plasma_frequency_eV": 3.4, "rms_fermi_velocity_1e5_m_per_s": 3.57, "resistivity_times_mean_free_path_1e-16_ohm_m2": 16.1, "lowest_plasma_frequency_eV": 2.57, "highest_plasma_frequency_eV": 4.05, "resistivity_times_mean_free_path_along_best_axis_1e-16_ohm_m2": 11.6, "resistivity_times_mean_free_path_along_worst_axis_1e-16_ohm_m2": 26.4}, "ground_state": {"method": "r²SCAN", "program": "dft", "energy_above_hull_meV_per_atom": 0, "magnetic_order": "none"}, "notes_on_the_results": {"notes": ["The plasma frequency is 4.05 eV along a, 3.41 along b and 2.57 along c, with a root mean square of 3.40. On their own k-mesh, these sums have 0.63 states per eV and atom at the Fermi level.", "The resistivity times λ is 11.6 × 10⁻¹⁶ Ω m² along a, 16.1 along b and 26.4 along c, with a harmonic mean of 16.1."]}, "run_times": {"this_property": ["r²SCAN single point with band energies, 10 runs (12 atoms, 192 k-points): from 10 s (bands at 70 k-points) to 47 s (bands at 1,400 k-points) on 16 vCPUs (AMD EPYC), summing to 4.0 min.", "BoltzTraP2, band interpolation and Boltzmann transport, 5 runs (12 atoms, 7 bands): from 2 s (70 irreducible k-points) to 42 s (2,800 irreducible k-points) on 4 vCPUs, summing to 59 s.", "Together these used 68 vCPU-minutes."]}}